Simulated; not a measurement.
{"material": "SrSnO₃/BaZr₀.₇₅Ge₀.₂₅O₃ on La₀.₅Bi₀.₅Ga₀.₅Lu₀.₅O₃(001)", "family": "junctions of perovskite oxides", "design": {"substrate": "La0.5Bi0.5Ga0.5Lu0.5O3", "face": "001", "first": "SrSnO3", "second": "BaZr0.75Ge0.25O3"}, "junction": "SrSnO₃/BaZr₀.₇₅Ge₀.₂₅O₃ on La₀.₅Bi₀.₅Ga₀.₅Lu₀.₅O₃(001)", "structure": "perovskite", "substrate": "La₀.₅Bi₀.₅Ga₀.₅Lu₀.₅O₃", "face": "(001)", "method": {"program": "dft", "version": "0.2.0 for most permittivities and relaxations of superlattices", "settings": "PAW at 520 eV. Each layer is relaxed in r²SCAN as a strained bulk crystal. Its band edges are those of a dielectric-dependent hybrid, which is PBE0 with its share of exact exchange set once to the inverse of the layer's electronic permittivity in r²SCAN. r²SCAN adds the shifts from a finer k-mesh and from spin–orbit coupling. The potentials at the atoms of an r²SCAN superlattice line up the two layers, whose middles are held while the interfaces relax, and the barriers are the mean of its two interfaces'."}, "check_against_measurements": {"summary": "The barrier for holes was compared with five measured junctions (Schafranek et al., 2011; Treske et al., 2015; Baniecki et al., 2017; Kim et al., 2019; Hoffmann et al., 2026), which are too few for a verdict. Two of the five are photoemission values that their authors think 0.3 and 0.4 eV too small, and two more junctions were left out since laboratories disagree. Its mean error was 0.58 eV in a value, more than the measured values' mean size of 0.34 eV, and 0.43 eV in a change between two junctions, which beats predicting no change (0.73 eV) only through one of the five. Two barriers calculated as 1.1 eV were measured as 0.16 and 0.30 eV, and one calculated as −0.54 eV as 0.15 eV. HSE06, which hadn't been chosen beforehand, did better on the same five, with 0.37 eV in a value and 0.16 eV in a change. The barrier for electrons did worse than predicting no change, with a mean error of 1.2 eV on six junctions, whose values were derived from valence offsets and gaps, or from tunnelling fits that their authors call underestimates (Kim et al., 2017 and 2019; Cho et al., 2021). Alloys and the gaps are unchecked.", "properties": {"barrier for holes": {"bar": "missed, with too few cases, an error in a change of 0.43 eV, against a bar of 0.35 and 0.73 for predicting no change, and an error in a value of 0.58 eV, against a bar of 0.17", "least_change_taken_as_resolved": "0.75 eV"}}, "failed": {"barrier for electrons": "an error in a change of 0.83 eV, against a bar of 0.13 and 0.27 for predicting no change"}}, "warnings": "An alloy is one small ordered cell, the interfaces are undoped, and the atoms don't vibrate. Whether a layer could be grown, or would relax its strain, separate or take another structure, is untested. Each bulk layer keeps a centre of inversion, so a ferroelectric is calculated unpolarised. The superlattice's free planes can polarise. In five junctions with a titanate, barring their moves in the plane changed the r²SCAN line-up by up to 0.05 eV. Relaxed in the DFT code's r²SCAN, eleven alloys' lattice constants lay from 0.1% below to 0.8% above the interpolated ones, so an alloy's strains can be out by that much. Two B cations in equal amounts are in rock-salt order, whose gap may be far from a random alloy's. The layers share an AO plane at one interface and a BO₂ plane at the other, and the barriers are the mean of the two. Those planes leave no charge even where the cations' valences differ, so any electron gas is left out.", "definitions": "The barrier for electrons is the second layer's conduction edge less the first's, and that for holes is the first's valence edge less the second's. Of the four methods, the last is the result, and the only one that the check against measurements speaks of. The substrate only sets the lattice in the plane. Strain is positive under tension, against a lattice that in an alloy is interpolated linearly between calculated ones.", "barriers_from_the_first_layer_into_the_second_eV": {"r²SCAN": {"electrons": 1.391, "holes": -0.05}, "HSE06": {"electrons": 1.544, "holes": -0.086}, "dielectric-dependent hybrid": {"electrons": 1.485, "holes": -0.277}, "that hybrid with spin–orbit coupling": {"electrons": 1.456, "holes": -0.279}}, "calculated_alignment": "staggered (type II)", "layers": [{"material": "SrSnO₃", "is_an_ordered_model_of_an_alloy": false, "strains_along_the_cell_vectors_in_the_plane_percent": [-0.44, -0.44], "principal_strains_in_the_plane_percent": [-0.44, -0.44], "strain_along_the_growth_percent": 0.3, "mean_bonds_A": {"Sn–O": 2.057}, "mean_B_O_B_angles_degrees": {"in the plane": 157.8, "across the plane": 158.8}, "electronic_permittivity_r2scan": 3.97, "share_of_exact_exchange": 0.252, "orbitals_of_the_edges_r2scan": {"valence": {"O 2p": 0.992, "Sr 4p": 0.006}, "conduction": {"O 2s": 0.239, "O 2p": 0.204, "Sn 5s": 0.457, "Sr 4s": 0.008, "Sr 5s": 0.092}}, "gap_eV": {"r²SCAN": 2.692, "HSE06": 3.608, "dielectric-dependent hybrid": 4.353, "that hybrid with spin–orbit coupling": 4.358}, "structure_before_relaxing_A": {"symbols": ["O", "O", "O", "O", "O", "O", "O", "O", "O", "O", "O", "O", "Sn", "Sn", "Sn", "Sn", "Sr", "Sr", "Sr", "Sr"], "cell": [[5.698, 0.0, 0.0], [0.0, 5.698, 0.0], [0.0, 0.0, 8.115289]], "positions": [[1.28205, 1.56695, -0.202871], [4.13105, 1.28205, 0.202871], [1.56695, 4.41595, -0.202871], [4.41595, 4.13105, 0.202871], [0.284916, 0.0, 2.028822], [2.564084, 2.849, 2.028822], [1.28205, 1.56695, 4.260515], [4.13105, 1.28205, 3.854774], [1.56695, 4.41595, 4.260515], [4.41595, 4.13105, 3.854774], [-0.284916, 0.0, 6.086467], [3.133916, 2.849, 6.086467], [0.0, 0.0, 0.0], [2.849, 2.849, 0.0], [0.0, 0.0, 4.057644], [2.849, 2.849, 4.057644], [2.849, 0.0, 2.028822], [0.0, 2.849, 2.028822], [2.849, 0.0, 6.086467], [0.0, 2.849, 6.086467]]}, "structure_after_relaxing_A": {"symbols": ["O", "O", "O", "O", "O", "O", "O", "O", "O", "O", "O", "O", "Sn", "Sn", "Sn", "Sn", "Sr", "Sr", "Sr", "Sr"], "cell": [[5.698, 0.0, 0.0], [0.0, 5.698, 0.0], [0.0, 0.0, 8.117966]], "positions": [[1.227125, 1.620203, 7.836862], [4.076125, 1.228797, 0.281104], [1.621875, 4.469203, 7.836862], [4.470875, 4.077797, 0.281104], [0.372929, 0.072402, 2.029492], [2.476071, 2.921402, 2.029492], [1.227125, 1.620203, 4.340087], [4.076125, 1.228797, 3.777879], [1.621875, 4.469203, 4.340087], [4.470875, 4.077797, 3.777879], [5.325071, -0.072402, 6.088475], [3.221929, 2.776598, 6.088475], [0.0, 0.0, 0.0], [2.849, 2.849, 0.0], [0.0, 0.0, 4.058983], [2.849, 2.849, 4.058983], [2.879618, -0.152267, 2.029492], [-0.030618, 2.696733, 2.029492], [2.818382, 0.152267, 6.088475], [0.030618, 3.001267, 6.088475]]}}, {"material": "BaZr₀.₇₅Ge₀.₂₅O₃", "is_an_ordered_model_of_an_alloy": true, "strains_along_the_cell_vectors_in_the_plane_percent": [-2.51, -2.51], "principal_strains_in_the_plane_percent": [-2.51, -2.51], "strain_along_the_growth_percent": 1.87, "mean_bonds_A": {"Zr–O": 2.089, "Ge–O": 1.949}, "mean_B_O_B_angles_degrees": {"in the plane": 169.7, "across the plane": 180.0}, "electronic_permittivity_r2scan": 4.51, "share_of_exact_exchange": 0.222, "orbitals_of_the_edges_r2scan": {"valence": {"O 2p": 1.0}, "conduction": {"O 2p": 0.067, "Zr 4d": 0.932}}, "gap_eV": {"r²SCAN": 4.032, "HSE06": 5.067, "dielectric-dependent hybrid": 5.561, "that hybrid with spin–orbit coupling": 5.535}, "structure_before_relaxing_A": {"symbols": ["O", "O", "O", "O", "O", "O", "O", "O", "O", "O", "O", "O", "Zr", "Zr", "Zr", "Ge", "Ba", "Ba", "Ba", "Ba"], "cell": [[5.698, 0.0, 0.0], [0.0, 5.698, 0.0], [0.0, 0.0, 8.394313]], "positions": [[1.28205, 1.56695, -0.209834], [4.13105, 1.28205, 0.209834], [1.56695, 4.41595, -0.209834], [4.41595, 4.13105, 0.209834], [0.284932, 0.0, 2.098578], [2.564068, 2.849, 2.098578], [1.28205, 1.56695, 4.406991], [4.13105, 1.28205, 3.987322], [1.56695, 4.41595, 4.406991], [4.41595, 4.13105, 3.987322], [-0.284932, 0.0, 6.295735], [3.133932, 2.849, 6.295735], [0.0, 0.0, 0.0], [2.849, 2.849, 0.0], [0.0, 0.0, 4.197157], [2.849, 2.849, 4.197157], [2.849, 0.0, 2.098578], [0.0, 2.849, 2.098578], [2.849, 0.0, 6.295735], [0.0, 2.849, 6.295735]]}, "structure_after_relaxing_A": {"symbols": ["O", "O", "O", "O", "O", "O", "O", "O", "O", "O", "O", "O", "Zr", "Zr", "Zr", "Ge", "Ba", "Ba", "Ba", "Ba"], "cell": [[5.698, 0.0, 0.0], [0.0, 5.698, 0.0], [-1.5e-05, 2e-06, 8.42134]], "positions": [[1.1897, 1.663651, 8.421272], [4.034355, 1.189718, 4.2e-05], [1.663631, 4.508284, 8.421298], [4.508286, 4.034351, 6.8e-05], [6.4e-05, 2.1e-05, 2.126503], [2.848929, 2.848991, 2.208633], [1.511124, 1.468536, 4.210727], [4.229456, 1.511127, 4.210636], [1.46853, 4.186875, 4.210704], [4.186861, 4.229466, 4.210613], [5.697922, -1.9e-05, 6.294837], [2.849056, 2.849012, 6.212707], [0.0, 0.0, -0.0], [2.849, 2.849, -0.0], [-7e-06, 1e-06, 4.21067], [2.848993, 2.849001, 4.21067], [2.848995, 0.0, 2.177062], [-7e-06, 2.848993, 2.177062], [2.848991, 2e-06, 6.244278], [-7e-06, 2.849009, 6.244279]]}}], "superlattice": {"thicknesses_A": {"BaZr₀.₇₅Ge₀.₂₅O₃": 23.2, "SrSnO₃": 26.4}, "atoms_held": [1, 3, 6, 8, 11, 14, 17, 20, 23, 26, 29, 31, 34, 36, 39, 42, 45, 48, 51, 53, 56, 59, 63, 66, 70, 73, 76, 79, 82, 85, 89, 92, 95, 98, 102, 105, 108, 111, 115, 118], "structure_before_relaxing_A": {"symbols": ["O", "O", "O", "O", "O", "O", "O", "O", "O", "O", "O", "O", "O", "O", "O", "O", "O", "O", "O", "O", "O", "O", "O", "O", "O", "O", "O", "O", "O", "O", "O", "O", "O", "Zr", "Zr", "Zr", "Zr", "Zr", "Zr", "Zr", "Zr", "Ge", "Ge", "Ge", "Ba", "Ba", "Ba", "Ba", "Ba", "Ba", "Ba", "Ba", "Ba", "Ba", "Ba", "O", "O", "O", "O", "O", "O", "O", "O", "O", "O", "O", "O", "O", "O", "O", "O", "O", "O", "O", "O", "O", "O", "O", "O", "O", "O", "O", "O", "O", "O", "O", "O", "O", "O", "O", "O", "O", "O", "O", "Sn", "Sn", "Sn", "Sn", "Sn", "Sn", "Sn", "Sn", "Sn", "Sn", "Sn", "Sn", "Sn", "Sr", "Sr", "Sr", "Sr", "Sr", "Sr", "Sr", "Sr", "Sr", "Sr", "Sr", "Sr", "Sr"], "cell": [[5.698, 0.0, 0.0], [0.0, 5.698, 0.0], [-4.1e-05, 6e-06, 49.542074]], "positions": [[1.189673, 1.663654, 49.542006], [1.1897, 1.663651, 8.421272], [1.189685, 1.663653, 16.842612], [4.03434, 1.18972, 8.421382], [4.034325, 1.189722, 16.842722], [1.663604, 4.508287, 49.542032], [1.663631, 4.508284, 8.421298], [1.663616, 4.508286, 16.842638], [4.508271, 4.034353, 8.421408], [4.508256, 4.034355, 16.842748], [6.4e-05, 2.1e-05, 2.126503], [4.9e-05, 2.3e-05, 10.547843], [3.4e-05, 2.5e-05, 18.969183], [2.848929, 2.848991, 2.208633], [2.848914, 2.848993, 10.629973], [2.848899, 2.848995, 19.051313], [1.511124, 1.468536, 4.210727], [1.511109, 1.468538, 12.632067], [1.511094, 1.46854, 21.053407], [4.229456, 1.511127, 4.210636], [4.229441, 1.511129, 12.631976], [4.229426, 1.511131, 21.053316], [1.46853, 4.186875, 4.210704], [1.468515, 4.186877, 12.632044], [1.4685, 4.186879, 21.053384], [4.186861, 4.229466, 4.210613], [4.186846, 4.229468, 12.631953], [4.186831, 4.22947, 21.053293], [5.697922, 5.697981, 6.294837], [5.697907, 5.697983, 14.716177], [2.849056, 2.849012, 6.212707], [2.849041, 2.849014, 14.634047], [2.849026, 2.849016, 23.055387], [-0.0, -0.0, -0.0], [5.697985, 2e-06, 8.42134], [5.69797, 4e-06, 16.84268], [2.848985, 2.849002, 8.42134], [2.84897, 2.849004, 16.84268], [5.697993, 1e-06, 4.21067], [5.697978, 3e-06, 12.63201], [5.697963, 5e-06, 21.05335], [2.848993, 2.849001, 4.21067], [2.848978, 2.849003, 12.63201], [2.848963, 2.849005, 21.05335], [2.848995, -0.0, 2.177062], [2.84898, 2e-06, 10.598402], [2.848965, 4e-06, 19.019742], [5.697993, 2.848993, 2.177062], [5.697978, 2.848995, 10.598402], [5.697963, 2.848997, 19.019742], [2.848991, 2e-06, 6.244278], [2.848976, 4e-06, 14.665618], [5.697993, 2.849009, 6.244279], [5.697978, 2.849011, 14.665619], [5.697963, 2.849013, 23.086959], [1.227084, 1.620209, 24.907072], [1.227084, 1.620209, 33.025038], [1.227084, 1.620209, 41.143004], [4.076084, 1.228802, 25.46928], [4.076084, 1.228802, 33.587246], [4.076084, 1.228802, 41.705212], [4.076125, 1.228797, 0.281104], [1.621834, 4.469209, 24.907072], [1.621834, 4.469209, 33.025038], [1.621834, 4.469209, 41.143004], [4.470834, 4.077803, 25.46928], [4.470834, 4.077803, 33.587246], [4.470834, 4.077803, 41.705212], [4.470875, 4.077797, 0.281104], [0.372888, 0.072408, 27.217668], [0.372888, 0.072408, 35.335634], [0.372888, 0.072408, 43.4536], [2.47603, 2.921408, 27.217668], [2.47603, 2.921408, 35.335634], [2.47603, 2.921408, 43.4536], [1.227084, 1.620209, 29.528263], [1.227084, 1.620209, 37.646229], [1.227084, 1.620209, 45.764195], [4.076084, 1.228802, 28.966055], [4.076084, 1.228802, 37.084021], [4.076084, 1.228802, 45.201987], [1.621834, 4.469209, 29.528263], [1.621834, 4.469209, 37.646229], [1.621834, 4.469209, 45.764195], [4.470834, 4.077803, 28.966055], [4.470834, 4.077803, 37.084021], [4.470834, 4.077803, 45.201987], [5.32503, 5.625604, 23.158685], [5.32503, 5.625604, 31.276651], [5.32503, 5.625604, 39.394617], [5.32503, 5.625604, 47.512583], [3.221888, 2.776604, 31.276651], [3.221888, 2.776604, 39.394617], [3.221888, 2.776604, 47.512583], [5.697959, 6e-06, 25.188176], [5.697959, 6e-06, 33.306142], [5.697959, 6e-06, 41.424108], [2.848959, 2.849006, 25.188176], [2.848959, 2.849006, 33.306142], [2.848959, 2.849006, 41.424108], [2.849, 2.849, -0.0], [5.697959, 6e-06, 29.247159], [5.697959, 6e-06, 37.365125], [5.697959, 6e-06, 45.483091], [2.848959, 2.849006, 29.247159], [2.848959, 2.849006, 37.365125], [2.848959, 2.849006, 45.483091], [2.879577, 5.545738, 27.217668], [2.879577, 5.545739, 35.335634], [2.879577, 5.545739, 43.4536], [5.667341, 2.696738, 27.217668], [5.667341, 2.696738, 35.335634], [5.667341, 2.696738, 43.4536], [2.818341, 0.152273, 23.158685], [2.818341, 0.152273, 31.276651], [2.818341, 0.152273, 39.394617], [2.818341, 0.152273, 47.512583], [0.030577, 3.001272, 31.276651], [0.030577, 3.001272, 39.394617], [0.030577, 3.001272, 47.512583]]}, "structure_after_relaxing_A": {"symbols": ["O", "O", "O", "O", "O", "O", "O", "O", "O", "O", "O", "O", "O", "O", "O", "O", "O", "O", "O", "O", "O", "O", "O", "O", "O", "O", "O", "O", "O", "O", "O", "O", "O", "Zr", "Zr", "Zr", "Zr", "Zr", "Zr", "Zr", "Zr", "Ge", "Ge", "Ge", "Ba", "Ba", "Ba", "Ba", "Ba", "Ba", "Ba", "Ba", "Ba", "Ba", "Ba", "O", "O", "O", "O", "O", "O", "O", "O", "O", "O", "O", "O", "O", "O", "O", "O", "O", "O", "O", "O", "O", "O", "O", "O", "O", "O", "O", "O", "O", "O", "O", "O", "O", "O", "O", "O", "O", "O", "O", "Sn", "Sn", "Sn", "Sn", "Sn", "Sn", "Sn", "Sn", "Sn", "Sn", "Sn", "Sn", "Sn", "Sr", "Sr", "Sr", "Sr", "Sr", "Sr", "Sr", "Sr", "Sr", "Sr", "Sr", "Sr", "Sr"], "cell": [[5.698, 0.0, 0.0], [0.0, 5.698, 0.0], [-4.1e-05, 6e-06, 49.542074]], "positions": [[1.260649, 1.638774, 49.414526], [1.1897, 1.663651, 8.421272], [1.186078, 1.66643, 16.841944], [4.03434, 1.18972, 8.421382], [4.035179, 1.190381, 16.856819], [1.624782, 4.458657, 49.414111], [1.663631, 4.508284, 8.421298], [1.666447, 4.510492, 16.834804], [4.508271, 4.034353, 8.421408], [4.508908, 4.032487, 16.857784], [0.078893, 0.009604, 2.133838], [4.9e-05, 2.3e-05, 10.547843], [0.024696, -0.006741, 18.97947], [2.77377, 2.856927, 2.228091], [2.848914, 2.848993, 10.629973], [2.816485, 2.852793, 19.059454], [1.508719, 1.466459, 4.245415], [1.511109, 1.468538, 12.632067], [1.526635, 1.453586, 21.110131], [4.222073, 1.506531, 4.195537], [4.229441, 1.511129, 12.631976], [4.229406, 1.504496, 21.01288], [1.464757, 4.184818, 4.246585], [1.468515, 4.186877, 12.632044], [1.488648, 4.20269, 21.120212], [4.186611, 4.223647, 4.197064], [4.186846, 4.229468, 12.631953], [4.177761, 4.240289, 21.033893], [5.686915, 5.69866, 6.298822], [5.697907, 5.697983, 14.716177], [2.86222, 2.847969, 6.21837], [2.849041, 2.849014, 14.634047], [2.956048, 2.795359, 23.020064], [-0.015987, 0.021405, 0.003534], [5.697985, 2e-06, 8.42134], [5.699917, -0.001166, 16.848977], [2.848985, 2.849002, 8.42134], [2.846201, 2.84876, 16.843221], [5.704053, -0.002527, 4.213925], [5.697978, 3e-06, 12.63201], [5.694094, 0.002619, 21.068066], [2.837869, 2.846758, 4.228197], [2.848978, 2.849003, 12.63201], [2.864896, 2.851528, 21.053014], [2.853361, 5.685957, 2.180944], [2.84898, 2e-06, 10.598402], [2.849863, -0.001065, 19.031477], [5.689647, 2.84003, 2.182705], [5.697978, 2.848995, 10.598402], [5.700195, 2.848608, 19.028282], [2.850404, -0.000697, 6.248128], [2.848976, 4e-06, 14.665618], [5.693611, 2.847481, 6.248393], [5.697978, 2.849011, 14.665619], [5.713439, 2.867853, 23.07692], [1.237919, 1.611511, 25.054968], [1.227084, 1.620209, 33.025038], [1.226923, 1.620677, 41.143252], [4.074349, 1.207682, 25.313856], [4.076084, 1.228802, 33.587246], [4.075841, 1.22754, 41.703033], [4.071032, 1.25989, 0.143189], [1.68543, 4.505855, 24.939817], [1.621834, 4.469209, 33.025038], [1.622644, 4.469291, 41.142824], [4.488326, 4.052172, 25.364833], [4.470834, 4.077803, 33.587246], [4.472493, 4.07689, 41.70259], [4.456776, 4.086527, 0.144115], [0.316159, 0.025266, 27.209292], [0.372888, 0.072408, 35.335634], [0.366288, 0.06983, 43.443059], [2.541601, 2.927937, 27.193892], [2.47603, 2.921408, 35.335634], [2.486698, 2.921145, 43.450889], [1.214772, 1.631181, 29.482], [1.227084, 1.620209, 37.646229], [1.20719, 1.638379, 45.73558], [4.063216, 1.210495, 28.958812], [4.076084, 1.228802, 37.084021], [4.059611, 1.20893, 45.228429], [1.633365, 4.477842, 29.503854], [1.621834, 4.469209, 37.646229], [1.644437, 4.489559, 45.739665], [4.49388, 4.054698, 28.988782], [4.470834, 4.077803, 37.084021], [4.489885, 4.056186, 45.22931], [5.535353, 5.695876, 23.128788], [5.333295, 5.633316, 31.274841], [5.32503, 5.625604, 39.394617], [5.420569, 5.656036, 47.489554], [3.211442, 2.769686, 31.270763], [3.221888, 2.776604, 39.394617], [3.15122, 2.795723, 47.515111], [5.724389, -0.022075, 25.180747], [5.697959, 6e-06, 33.306142], [5.697042, -0.000259, 41.417826], [2.847354, 2.839076, 25.135541], [2.848959, 2.849006, 33.306142], [2.850477, 2.848675, 41.422533], [2.862409, 2.868403, 0.052668], [5.692218, -0.004618, 29.243936], [5.697959, 6e-06, 37.365125], [5.70687, -0.004627, 45.463166], [2.857216, 2.850369, 29.231756], [2.848959, 2.849006, 37.365125], [2.844023, 2.845885, 45.484473], [2.868355, 5.567527, 27.165683], [2.879577, 5.545739, 35.335634], [2.878924, 5.543678, 43.452858], [5.690311, 2.705832, 27.206456], [5.667341, 2.696738, 35.335634], [5.67111, 2.69615, 43.451884], [2.867551, 0.051787, 23.043655], [2.818532, 0.150913, 31.266928], [2.818341, 0.152273, 39.394617], [2.84729, 0.128148, 47.51696], [0.031616, 2.997306, 31.266401], [0.030577, 3.001272, 39.394617], [0.011183, 2.968218, 47.516447]]}}, "run_times": ["r²SCAN relaxation of a strained layer in the DFT code, 4 runs (20 atoms): 47 to 71 s each on 16 vCPUs (Intel Xeon).", "r²SCAN bands and permittivity of a strained layer in the DFT code (20 atoms): 88 s on 16 vCPUs (Intel Xeon).", "r²SCAN, HSE06, dielectric-dependent hybrid and spin–orbit levels of a strained layer in the DFT code, 2 runs (20 atoms): 98 to 255 s each on 16 vCPUs (AMD EPYC, Intel Xeon).", "r²SCAN bands and permittivity of a strained layer in the DFT code (20 atoms): 768 s on 16 vCPUs (Intel Xeon).", "r²SCAN relaxation of the superlattice (120 atoms): 351 s on 16 vCPUs (Intel Xeon)."]}